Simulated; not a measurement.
{"formula": "Rb3KAu2As2", "space_group": "Pm", "property": "spin–orbit splittings at the band edges", "method": {"name": "r²SCAN with spin–orbit coupling", "program": "dft", "known_error": "In our tests on 11 semiconductors with no atom heavier than tellurium, r²SCAN's split-off energies were typically 5% under the measured ones (in Carrier and Wei, arXiv:cond-mat/0403409), while its gaps are usually too narrow, and its spin splittings have had only one test against measurement (Sakano et al., arXiv:1205.3005)."}, "notes": ["The bands, and so the gap, were made self-consistent with spin–orbit coupling, with no atom moved.", "The remaining notes are on the crystal's structure and ground state.", "The gap in r²SCAN+rVV10 is typically 20 to 30% too narrow, by our tests."], "structure": {"cell": {"a": 6.307, "b": 6.302, "c": 6.504, "beta": 106.22}, "sites": [["Rb", "1a", 0, 0, 0], ["Rb", "1a", 0.3486, 0, 0.6633], ["Rb", "1b", 0.0581, 0.5, 0.3458], ["K", "1b", 0.7106, 0.5, 0.6796], ["Au", "2c", 0.5289, 0.2503, 0.1771], ["As", "1a", 0.7772, 0, 0.4328], ["As", "1b", 0.2882, 0.5, 0.9138]], "relaxed_in": "r²SCAN+rVV10", "starting_structure": "a calculated one from the Open Quantum Materials Database"}, "values": {"r²SCAN_gap_without_the_coupling_eV": 1.22, "r²SCAN_gap_with_the_coupling_eV": 1.14, "valence_top_at": "Γ", "conduction_bottom_at": "Γ", "valence_spin_splitting_meV": 0, "valence_spin_splitting_coefficient_α_eV_Å": "under 0.05", "conduction_spin_splitting_meV": 0, "conduction_spin_splitting_coefficient_α_eV_Å": 0.21}, "ground_state": {"method": "r²SCAN+rVV10", "program": "dft", "energy_above_hull_meV_per_atom": 3, "magnetic_order": "none"}, "notes_on_the_results": {"notes": ["Without the coupling, neither edge is a threefold level that lies clear of the other bands, so no split-off energy is given.", "Spins at the valence edge: the band's two branches lie within 1 meV of each other. Near Γ they have no splitting that is linear in k, or one with a coefficient under 0.05 eV Å. The fit gives about 0.045, which is too small to be resolved here.", "Spins at the conduction edge: the band's two branches lie within 1 meV of each other. Near Γ they part by 2αk, with a linear coefficient α of 0.21 eV Å along [0 1 0], 0.09 roughly along [1 0 1], and next to nothing at right angles to both. The spins mix Rashba's pattern with Dresselhaus's. Their component along any one axis makes up at most 83% of their squared length, with each direction of k weighted by its splitting squared. Rashba's pattern makes up 51% of the spins' squared length, with the same weights."]}, "run_times": {"this_property": ["r²SCAN single point, 2 runs (8 atoms): 16 s (36 k-points) and 36 s (144 k-points) on 4 vCPUs (Intel Xeon).", "r²SCAN single point with band energies (8 atoms, 36 k-points, bands at 111 k-points): 22 s on 16 vCPUs (Intel Xeon).", "r²SCAN single point with band energies (8 atoms, 36 k-points, bands at 5 k-points): 13 s on 4 vCPUs (Intel Xeon).", "r²SCAN+SOC single point with band energies (8 atoms, 36 k-points, with a search for the band edges over many further k-points): 55 s on 16 vCPUs (Intel Xeon).", "Together these used 25 vCPU-minutes."]}}